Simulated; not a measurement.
{"series": "Wet etching by H₂O₂, as an oxidant, with 3 further water molecules: SiH–SiH₃, with SiH₃ or OSiH₃ on the centre", "what_changes": "the number of OSiH₃ groups on the centre", "about": "These values are gathered from the members' own records, and the series may have further members that aren't given here. A pair of members is compared in the methods that have both. The methods disagree on it if two put it in opposite orders, each by more than any stated margin, and it's otherwise too close to tell if one is within that margin. Signs are counted likewise. A percentage is null where the mean size is within the margin. Agreement between methods doesn't show that they're right.", "quantities": [{"quantity": "the free-energy barrier at 25 °C, in kJ/mol, as the largest rise from the separate reactants, their complex or an intermediate", "methods_and_checks": ["Each cluster is a free molecule, whose name gives the bond that breaks after a dash, or as atoms 1 and 2 of its SMILES, and one step's rate isn't a film's etch rate. The functionals' values are def2-TZVPD single points by PySCF 2.15.1, in SMD water unless another continuum is named, on B3LYP-D4's structures, which a learned potential proposed, and with B3LYP-D4's vibrations. Any CCSD(T) is Psi4 1.11's DLPNO, with MP2's correction to the basis limit and ωB97M-V's solvation. The separate reactants are the cluster alone, and the etchant with its waters, each at 1 mol/L but for water, which is pure. Every method's barrier is along the path whose top is the lowest found by ωB97M-V, though it may start from a minimum beside that path, and every method's highest free energy is on that same path, which needn't be the lowest by the other methods. These calculations missed their check against measurements. ωB97M-V's barriers are 13 kJ/mol (17%) off on average for molecules in water, and order 49 of 53 clearly different pairs rightly, but its differences are about as far off as the measured ones are large. Against films' etch rates it's 27 kJ/mol (30%) off for Si, Ge and their compounds, and 44 (54%) too low for metals' oxides. It orders only 24 of 35 clear pairs of films rightly, and wrongly makes nitride faster than silica in dilute HF, and Ge slower than Si in H₂O₂.", "In our oxidations by peroxides, ωB97M-V is on average 14 kJ/mol (about 12% of the barrier) above CCSD(T) at 100 highest saddles whose O–O is over 1.7 Å, by up to 49, but on average level with it at 292 shorter ones. So a barrier with a long O–O is probably too high, and its choice between two mechanisms with unlike O–O lengths is unreliable.", "The products' complex is the lowest oxidised form that was found, which may lie further steps beyond the last saddle."], "members": [{"member": "SiH(SiH₃)₂–SiH₃", "note": "Oxidation in several steps.", "ωB97M-V": 132.2, "PBE0-D3(BJ)": 118.8, "r²SCAN-D4": 86.1, "LC-ωPBE-D3(BJ)": 152.5, "CCSD(T)": 137.5, "ωB97M-V in C-PCM": 139.4}, {"member": "SiH(OSiH₃)(SiH₃)–SiH₃", "note": "Oxidation in several steps.", "ωB97M-V": 93.6, "PBE0-D3(BJ)": 81.2, "r²SCAN-D4": 60.5, "LC-ωPBE-D3(BJ)": 103.3, "ωB97M-V in C-PCM": 100.9}, {"member": "SiH(OSiH₃)₂–SiH₃", "note": "Oxidation in several steps.", "ωB97M-V": 107.0, "PBE0-D3(BJ)": 91.8, "r²SCAN-D4": 55.6, "LC-ωPBE-D3(BJ)": 128.2, "ωB97M-V in C-PCM": 110.1}], "agreement": {"margin": 4.0, "all methods": {"on_each_member's_sign": {"agree": 3, "disagree": 0}, "on_each_pair's_order": {"agree": 2, "disagree": 1}}, "PBE0-D3(BJ) against ωB97M-V": {"on_each_member's_sign": {"agree": 3, "disagree": 0}, "on_each_pair's_order": {"agree": 3, "disagree": 0}, "mean_difference": -13.7, "mean_absolute_difference_as_percent_of_the_mean_size": 12.3, "mean_absolute_difference_in_changes_between_members_as_percent_of_their_mean_size": 7.3}, "r²SCAN-D4 against ωB97M-V": {"on_each_member's_sign": {"agree": 3, "disagree": 0}, "on_each_pair's_order": {"agree": 2, "disagree": 1}, "mean_difference": -43.5, "mean_absolute_difference_as_percent_of_the_mean_size": 39.2, "mean_absolute_difference_in_changes_between_members_as_percent_of_their_mean_size": 47.4}, "LC-ωPBE-D3(BJ) against ωB97M-V": {"on_each_member's_sign": {"agree": 3, "disagree": 0}, "on_each_pair's_order": {"agree": 3, "disagree": 0}, "mean_difference": 17.1, "mean_absolute_difference_as_percent_of_the_mean_size": 15.4, "mean_absolute_difference_in_changes_between_members_as_percent_of_their_mean_size": 29.8}, "ωB97M-V in C-PCM against ωB97M-V": {"on_each_member's_sign": {"agree": 3, "disagree": 0}, "on_each_pair's_order": {"agree": 3, "disagree": 0}, "mean_difference": 5.87, "mean_absolute_difference_as_percent_of_the_mean_size": 5.3, "mean_absolute_difference_in_changes_between_members_as_percent_of_their_mean_size": 10.9}}}, {"quantity": "the path's highest free energy above the separate reactants at 25 °C, in kJ/mol", "methods_and_checks": ["Each cluster is a free molecule, whose name gives the bond that breaks after a dash, or as atoms 1 and 2 of its SMILES, and one step's rate isn't a film's etch rate. The functionals' values are def2-TZVPD single points by PySCF 2.15.1, in SMD water unless another continuum is named, on B3LYP-D4's structures, which a learned potential proposed, and with B3LYP-D4's vibrations. Any CCSD(T) is Psi4 1.11's DLPNO, with MP2's correction to the basis limit and ωB97M-V's solvation. The separate reactants are the cluster alone, and the etchant with its waters, each at 1 mol/L but for water, which is pure. Every method's barrier is along the path whose top is the lowest found by ωB97M-V, though it may start from a minimum beside that path, and every method's highest free energy is on that same path, which needn't be the lowest by the other methods. These calculations missed their check against measurements. ωB97M-V's barriers are 13 kJ/mol (17%) off on average for molecules in water, and order 49 of 53 clearly different pairs rightly, but its differences are about as far off as the measured ones are large. Against films' etch rates it's 27 kJ/mol (30%) off for Si, Ge and their compounds, and 44 (54%) too low for metals' oxides. It orders only 24 of 35 clear pairs of films rightly, and wrongly makes nitride faster than silica in dilute HF, and Ge slower than Si in H₂O₂.", "In our oxidations by peroxides, ωB97M-V is on average 14 kJ/mol (about 12% of the barrier) above CCSD(T) at 100 highest saddles whose O–O is over 1.7 Å, by up to 49, but on average level with it at 292 shorter ones. So a barrier with a long O–O is probably too high, and its choice between two mechanisms with unlike O–O lengths is unreliable.", "The products' complex is the lowest oxidised form that was found, which may lie further steps beyond the last saddle."], "members": [{"member": "SiH(SiH₃)₂–SiH₃", "ωB97M-V": 132.2, "PBE0-D3(BJ)": 118.8, "r²SCAN-D4": 86.1, "LC-ωPBE-D3(BJ)": 152.5, "CCSD(T)": 137.5, "ωB97M-V in C-PCM": 139.4}, {"member": "SiH(OSiH₃)(SiH₃)–SiH₃", "ωB97M-V": 93.6, "PBE0-D3(BJ)": 81.2, "r²SCAN-D4": 60.5, "LC-ωPBE-D3(BJ)": 103.3, "ωB97M-V in C-PCM": 100.9}, {"member": "SiH(OSiH₃)₂–SiH₃", "ωB97M-V": 107.0, "PBE0-D3(BJ)": 91.8, "r²SCAN-D4": 55.6, "LC-ωPBE-D3(BJ)": 128.2, "ωB97M-V in C-PCM": 110.1}], "agreement": {"margin": 4.0, "all methods": {"on_each_member's_sign": {"agree": 3, "disagree": 0}, "on_each_pair's_order": {"agree": 2, "disagree": 1}}, "PBE0-D3(BJ) against ωB97M-V": {"on_each_member's_sign": {"agree": 3, "disagree": 0}, "on_each_pair's_order": {"agree": 3, "disagree": 0}, "mean_difference": -13.7, "mean_absolute_difference_as_percent_of_the_mean_size": 12.3, "mean_absolute_difference_in_changes_between_members_as_percent_of_their_mean_size": 7.3}, "r²SCAN-D4 against ωB97M-V": {"on_each_member's_sign": {"agree": 3, "disagree": 0}, "on_each_pair's_order": {"agree": 2, "disagree": 1}, "mean_difference": -43.5, "mean_absolute_difference_as_percent_of_the_mean_size": 39.2, "mean_absolute_difference_in_changes_between_members_as_percent_of_their_mean_size": 47.4}, "LC-ωPBE-D3(BJ) against ωB97M-V": {"on_each_member's_sign": {"agree": 3, "disagree": 0}, "on_each_pair's_order": {"agree": 3, "disagree": 0}, "mean_difference": 17.1, "mean_absolute_difference_as_percent_of_the_mean_size": 15.4, "mean_absolute_difference_in_changes_between_members_as_percent_of_their_mean_size": 29.8}, "ωB97M-V in C-PCM against ωB97M-V": {"on_each_member's_sign": {"agree": 3, "disagree": 0}, "on_each_pair's_order": {"agree": 3, "disagree": 0}, "mean_difference": 5.87, "mean_absolute_difference_as_percent_of_the_mean_size": 5.3, "mean_absolute_difference_in_changes_between_members_as_percent_of_their_mean_size": 10.9}}}, {"quantity": "the free energy of the whole reaction with the neutral reagent, between separate molecules with no explicit water at 25 °C, in kJ/mol", "methods_and_checks": ["Each cluster is a free molecule, whose name gives the bond that breaks after a dash, or as atoms 1 and 2 of its SMILES, and one step's rate isn't a film's etch rate. The functionals' values are def2-TZVPD single points by PySCF 2.15.1, in SMD water unless another continuum is named, on B3LYP-D4's structures, which a learned potential proposed, and with B3LYP-D4's vibrations. Any CCSD(T) is Psi4 1.11's DLPNO, with MP2's correction to the basis limit and ωB97M-V's solvation. The separate reactants are the cluster alone, and the etchant with its waters, each at 1 mol/L but for water, which is pure.", "Against eight measured equilibria, ωB97M-V's net reactions are 28 kJ/mol (109%) too favourable for the four in which HF replaces a borate's OH, and 6 (47%) off on average for the rest."], "members": [{"member": "SiH(SiH₃)₂–SiH₃", "ωB97M-V": -477.9, "PBE0-D3(BJ)": -451.6, "r²SCAN-D4": -464.6, "LC-ωPBE-D3(BJ)": -467.2, "CCSD(T)": -485.8, "ωB97M-V in C-PCM": -480.0}, {"member": "SiH(OSiH₃)(SiH₃)–SiH₃", "ωB97M-V": -528.1, "PBE0-D3(BJ)": -501.1, "r²SCAN-D4": -515.2, "LC-ωPBE-D3(BJ)": -516.8, "CCSD(T)": -537.2, "ωB97M-V in C-PCM": -530.3}, {"member": "SiH(OSiH₃)₂–SiH₃", "ωB97M-V": -552.4, "PBE0-D3(BJ)": -525.6, "r²SCAN-D4": -540.8, "LC-ωPBE-D3(BJ)": -540.3, "CCSD(T)": -562.0, "ωB97M-V in C-PCM": -553.8}], "agreement": {"margin": 4.0, "all methods": {"on_each_member's_sign": {"agree": 3, "disagree": 0}, "on_each_pair's_order": {"agree": 3, "disagree": 0}}, "PBE0-D3(BJ) against ωB97M-V": {"on_each_member's_sign": {"agree": 3, "disagree": 0}, "on_each_pair's_order": {"agree": 3, "disagree": 0}, "mean_difference": 26.7, "mean_absolute_difference_as_percent_of_the_mean_size": 5.1, "mean_absolute_difference_in_changes_between_members_as_percent_of_their_mean_size": 0.9}, "r²SCAN-D4 against ωB97M-V": {"on_each_member's_sign": {"agree": 3, "disagree": 0}, "on_each_pair's_order": {"agree": 3, "disagree": 0}, "mean_difference": 12.6, "mean_absolute_difference_as_percent_of_the_mean_size": 2.4, "mean_absolute_difference_in_changes_between_members_as_percent_of_their_mean_size": 2.3}, "LC-ωPBE-D3(BJ) against ωB97M-V": {"on_each_member's_sign": {"agree": 3, "disagree": 0}, "on_each_pair's_order": {"agree": 3, "disagree": 0}, "mean_difference": 11.4, "mean_absolute_difference_as_percent_of_the_mean_size": 2.2, "mean_absolute_difference_in_changes_between_members_as_percent_of_their_mean_size": 1.9}, "CCSD(T) against ωB97M-V": {"on_each_member's_sign": {"agree": 3, "disagree": 0}, "on_each_pair's_order": {"agree": 3, "disagree": 0}, "mean_difference": -8.87, "mean_absolute_difference_as_percent_of_the_mean_size": 1.7, "mean_absolute_difference_in_changes_between_members_as_percent_of_their_mean_size": 2.3}, "ωB97M-V in C-PCM against ωB97M-V": {"on_each_member's_sign": {"agree": 3, "disagree": 0}, "on_each_pair's_order": {"agree": 3, "disagree": 0}, "mean_difference": -1.9, "mean_absolute_difference_as_percent_of_the_mean_size": 0.4, "mean_absolute_difference_in_changes_between_members_as_percent_of_their_mean_size": 1.1}}}]}